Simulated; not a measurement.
{"formula": "YCu2Sb2O4Se2", "space_group": "I4/mmm", "property": "orbital make-up of the electronic states", "method": {"name": "r²SCAN+rVV10, with Löwdin's projections of the states", "program": "our DFT code", "known_error": "In our tests on 61 crystals, our DFT code and VASP agreed within 0.05 eV on a centre and 1 point on a share nine times in ten, but another choice of orbitals often changes a share by 10 to 60% of itself, and typically moves a centre by 0.1 eV, or by 0.3 for an early metal's d and 0.7 for a metal's p."}, "notes": ["Our DFT code projects the states on free atoms' orbitals, made orthogonal by Löwdin's method, and our own script averages over energy, so counts and shares are approximate.", "A shell's centre is the mean energy of the middle 80% of its filled states, over all its element's atoms, and its marks are the means around their 10% and 90% points. Its count includes its share of the bonds, so a formally empty shell has one too.", "What a shell has below the lowest energy that is counted, as in the 2s bands of N, O and F, is left out, so its count can be short.", "Energies are from the Fermi level, and states are counted down to −12 eV, or −17 for Sb 5s. A shell may have gaps between its marks, so its centre is a mean and needn't be a level. Weight in a distant band can pull a mark far out, and the centre too.", "Densities of states are of both spins, and are converged to about 5%, except beside narrow peaks and in dips. Those at the Fermi level are averaged over about 0.1 eV, so beside a steep edge they take in its tail.", "The rest of the states lies in shells that aren't named, such as most elements' outer s, or in no orbital, as between the atoms. Most metals' empty p shells aren't projected on, so their neighbours' counts and shares take in part of that weight.", "The d shell of Y is wide enough to take in part of the neighbours' states, so its weight in the filled states and at the Fermi level can be too high.", "These states are calculated without spin–orbit coupling, which would split Sb 5p and Se 4p."], "values": {"filled_shells": {"Y 4d": {"electrons_per_atom": 1.1, "centre_eV": -5.23, "lower_mark_eV": -7.6, "upper_mark_eV": -2.9}, "Cu 3d": {"electrons_per_atom": 9.7, "centre_eV": -2.57, "lower_mark_eV": -4.1, "upper_mark_eV": -1.0}, "Sb 5s": {"electrons_per_atom": 1.6, "centre_eV": -7.84, "lower_mark_eV": -10.9, "upper_mark_eV": -2.1}, "Sb 5p": {"electrons_per_atom": 1.5, "centre_eV": -5.32, "lower_mark_eV": -7.0, "upper_mark_eV": -2.2}, "O 2p": {"electrons_per_atom": 5.0, "centre_eV": -4.78, "lower_mark_eV": -7.8, "upper_mark_eV": -2.9}, "Se 4p": {"electrons_per_atom": 4.8, "centre_eV": -3.39, "lower_mark_eV": -5.9, "upper_mark_eV": -0.6}}, "states_at_the_fermi_level_per_eV_per_atom": 0.18, "mean_states_per_eV_per_atom_in_ranges_from_the_fermi_level": {"−1.5 to 0 eV": 0.39, "−0.3 to 0 eV": 0.22, "0 to 0.3 eV": 0.29, "0 to 1.5 eV": 0.077}, "shares_at_the_fermi_level_percent": {"Se 4p": 52, "Cu 3d": 32, "Sb 5p": 5, "Sb 5s": 3, "O 2p": 3, "Y 4d": 1, "the rest": 4}, "states_at_the_fermi_level_per_eV_per_atom_of_its_element": {"Y 4d": 0.012, "Cu 3d": 0.32, "Sb 5s": 0.033, "Sb 5p": 0.048, "O 2p": 0.014, "Se 4p": 0.53}}, "structure": {"cell": {"a": 3.769, "c": 24.354}, "sites": [["Y", "2a", 0, 0, 0], ["Cu", "4d", 0, 0.5, 0.25], ["Sb", "4e", 0, 0, 0.3997], ["O", "8g", 0, 0.5, 0.0574], ["Se", "4e", 0, 0, 0.1868]], "relaxed_in": "r²SCAN+rVV10", "starting_structure": "a calculated one from the Open Quantum Materials Database"}, "ground_state": {"method": "r²SCAN+rVV10", "program": "our DFT code", "energy_above_hull_meV_per_atom": 10, "magnetic_order": "none"}, "notes_on_the_results": {"notes": ["Within 1.5 eV of the Fermi level the density of states, per eV and atom and averaged over about 0.1 eV, is highest (0.59) at −0.70 eV. It stays above half of that from −1.28 to −0.43 eV. Unaveraged, it is under 0.002, as in a gap or a very light band, from about +0.33 to +0.63 eV."]}, "run_times": {"this_property": ["Our DFT code, r²SCAN+rVV10 single point with density of states (11 atoms, 10×10×10 k-mesh, 18×18×18 k-mesh for the density of states): 40 s on 16 vCPUs (AMD EPYC)."]}}